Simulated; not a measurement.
{"formula": "Tl2O3", "space_group": "Ia-3", "property": "relaxed structure and formation energy", "method": {"name": "r²SCAN", "program": "our DFT code", "known_error": "On oxides and halides in our tests, it missed measured formation enthalpies by 0.07 eV per atom and volumes by 1% on average. Its competing phases and elements may have used any of our builds. Put on one zero, their energies agreed within 0.13 meV per atom in nine of ten, but about one magnetic run in fifty ended in another state."}, "notes": ["The values with spin–orbit coupling rest on a further run, with no atom moved. All the others leave it out. In our tests on six compounds, our DFT code and VASP differed by 0.01 eV per atom on average in the coupling's effect on the formation energy.", "The hull is built from a list of measured and predicted phases of these elements, in the same method. Most of those were relaxed by a learned potential and then loosely by DFT, which in a few left the potential's cell as it was.", "Without spin–orbit coupling, which lowers free atoms of Tl, Pb, Bi and Po, the cohesive energy is too high.", "A label such as Tl1 counts that element's sites, in the structure's order.", "The formation energy is relative to hcp Tl and O₂ molecules."], "caution": "Some of these results are doubtful; see the notes after them.", "structure": {"cell": {"a": 10.604}, "sites": [["Tl", "8a", 0, 0, 0], ["Tl", "24d", 0.2831, 0, 0.25], ["O", "48e", 0.0958, 0.1387, 0.6329]], "relaxed_in": "r²SCAN", "before_relaxation": {"source": "a measured one from the Crystallography Open Database", "space_group": "Ia-3", "cell": {"a": 10.536}, "sites": [["Tl", "8a", 0, 0, 0], ["Tl", "24d", 0.2843, 0, 0.25], ["O", "48e", 0.1069, 0.1482, 0.6397]]}}, "values": {"formation_energy_eV_per_atom": -0.783, "energy_above_hull_meV_per_atom": 0, "cohesive_energy_eV_per_atom": 3.32, "band_gap_eV": 0.0, "states_at_fermi_level_per_eV_per_atom": null, "unenhanced_sommerfeld_coefficient_mJ_per_K2_per_mol_of_atoms": null, "density_g_per_cm3": 10.18, "volume_Å3_per_atom": 14.9, "magnetic_order": "none", "formation_energy_with_spin_orbit_eV_per_atom": -0.744, "band_gap_with_spin_orbit_eV": 0.0, "states_at_fermi_level_with_spin_orbit_per_eV_per_atom": null, "dimensions_of_bonding": 3, "is_polar": false, "nearest_neighbours_Å": {"Tl–O": 2.23}, "neighbours": {"Tl1": "6 O at 2.28 Å [TlO₆ octahedron, angles 81 to 99°]", "Tl2": "6 O (2 at 2.23 and 4 at 2.31 Å)", "O": "4 Tl (1 at 2.23, 1 at 2.28 and 2 at 2.31 Å)"}, "shortest_distances_of_other_pairs_Å": {"Tl–Tl": 3.51}, "lowest_mixture_of_other_formulas": [{"formula": "TlO", "space_group": "Aem2", "share_of_atoms": 0.8, "formation_energy_eV_per_atom": -0.678, "structure_is_from": "the Materials Project"}, {"formula": "O2", "space_group": "C2/m", "share_of_atoms": 0.2, "formation_energy_eV_per_atom": -0.028, "structure_is_from": "the Materials Project"}], "energy_above_that_mixture_meV_per_atom": -235}, "measured": ["Measured at an unlisted temperature: a = 10.536 Å (Berastegui et al., Solid State Sciences 6, 433, 2004; COD 1535188). The relaxed volume is 1.9% larger. In the measured cell, the relaxed fractional coordinates put every atom within 0.17 Å of its measured place. One Tl atom's 6 nearest O in the measured crystal lie at a mean of 2.42 Å, and in the relaxed one the same atoms lie at a mean of 2.28 Å. Either the calculation or the measurement may be at fault, since published coordinates are often much less sure than the cell.", "The measured enthalpy of formation is −0.809 eV per atom, at room temperature, taken here to be of the form with space group Ia-3 (quoted by Friedrich et al., arXiv:1811.08952, 2018).", "The measured bulk modulus is 156 GPa, with its pressure derivative fixed at 4, at room temperature, by x-ray diffraction under pressure, on a powder (Gomis et al., arXiv:1501.02228, 2015).", "A measured enthalpy of formation is usually for about 298 K, and from the elements in their standard states. It includes zero-point motion and the heat that the compound and its elements take up from 0 K, which a calculated formation energy leaves out.", "Measured: band gap 1.4 eV.", "Measured: band gap 1.6 eV (avicennite).", "Measured: band gap 1.4 eV (degenerate n-type).", "Measured: cohesive energy 3.12 eV per atom (heats of formation).", "Measured: density 10.353 g/cm³ (avicennite, bixbyite type, from X-ray cell).", "Measured: density 10.038 g/cm³ (Mn2O3 type (D5_3), 273 K).", "Measured: density 10.11 g/cm³.", "Measured: formation enthalpy -390.6 kJ/mol (298 K).", "Measured: formation enthalpy -394.6 kJ/mol (298.15 K).", "Measured: formation enthalpy -411 kJ/mol (cubic, 298 K).", "Measured: volume 14.61 Å³/atom (diffraction).", "Measured: volume 14.62 Å³/atom (diffraction).", "Measured: volume 14.65 Å³/atom (diffraction)."], "notes_on_the_results": {"notes": ["DFT reaches this structure both by itself and after a learned potential has taken the relaxation's first steps. No distortion of lower symmetry was looked for, except any that an order of spins or orbitals brings, so the crystal may be unstable against one.", "Through its 6 O, each Tl shares edges with 6 Tl, and corners with 6 Tl (Tl–O–Tl 125 to 126°).", "Only estimates put some other structures of this formula higher, so one may still be lower. They rest partly on a stored DFT result in ABINIT's r²SCAN, shifted by a fit to the scale of our DFT code's r²SCAN, and partly on a structure that a learned potential relaxed, and DFT didn't. The nearest are in space groups Pbca and R-3c, and are estimated to lie about 30 and 35 meV per atom higher.", "The relaxed crystal is itself among the listed phases, one from the Materials Project, and the Materials Project or the COD lists a sample in its space group.", "No moments survive from a start with parallel spins.", "Any gap is under 0.05 eV, as the valence and conduction bands touch or nearly do.", "With spin–orbit coupling it has no gap, as the valence and conduction bands touch. Without it there is none, as they touch.", "Its bands, in r²SCAN, touch or overlap only slightly, and that functional can close a real gap.", "No value is given for the states at the Fermi level or the Sommerfeld coefficient, since the states vary too steeply with energy there for an average to describe them."]}, "run_times": {"relaxation_and_ground_state": ["The learned potential PET-MAD, first guess at the structure, which DFT may not use (40 atoms): 13 s on 4 vCPUs (Intel Xeon).", "Our DFT code, r²SCAN single point, 2 runs (40 atoms): 9 s (3×3×3 k-mesh, spin-polarised) and 31 s (6×6×6 k-mesh) on 16 vCPUs (Intel Xeon).", "Our DFT code, r²SCAN single point, 3 runs (40 atoms): from 10 s (32 k-points, light settings) to 71 s (32 k-points, spin-polarised, light settings) on 4 vCPUs, summing to 1.8 min.", "Our DFT code, r²SCAN relaxation (40 atoms, 4×4×4 k-mesh, 4 steps): 3 s on one H100 GPU.", "Our DFT code, r²SCAN relaxation (40 atoms, 3×3×3 k-mesh, 5 steps): 11 s on 16 vCPUs (Intel Xeon).", "Our DFT code, r²SCAN single point with band energies, 4 runs (40 atoms, 5×5×5 k-mesh): from 13 s (bands at 19 k-points) to 36 s (bands at 90 k-points) on 16 vCPUs, summing to 89 s.", "Our DFT code, r²SCAN single point with density of states (40 atoms, 32 k-points, 256-point k-mesh for the density of states): 17 s on 16 vCPUs (AMD EPYC).", "Our DFT code, r²SCAN+SOC single point with density of states (40 atoms, 32 k-points, 256-point k-mesh for the density of states): 4.1 min on 16 vCPUs (AMD EPYC).", "Our DFT code, r²SCAN+SOC single point with band energies (40 atoms, 32 k-points, bands at 7 k-points): 26 s on 16 vCPUs (AMD EPYC).", "Together these used 2.0 vCPU-hours and 3 s of an H100."]}}